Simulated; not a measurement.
{"formula": "Sr2NiUO6", "space_group": "P2_1/c", "property": "surface energy and band edges", "of": {"face": "(0 0 1)", "termination": "half a plane of Sr2O2, with 2 O at 1.72 Å beneath it as cut"}, "method": {"name": "r²SCAN+U (U = 2.4 eV on Ni and 1 eV on uranium) on a slab, with HSE06 for the band edges that are marked so", "program": "dft", "known_error": "Magnets with a gap are untested, and on ten faces of other crystals ionisation energies were on average 0.8 eV too low in r²SCAN and 0.4 eV off in HSE06, and up to 1.7 and 1.1 too low. No slab in those tests had a U."}, "notes": ["The slab was started in the crystal's magnetic order, and no other was tried at the face.", "The band edges are the crystal's own, and leave out the face's states in the gap.", "The moments are sizes, for each element's outermost atoms, however deep those lie. Each is within a sphere whose radius is about 0.4 of its atom's shortest bond, so a change in that bond at the face changes the value by that alone.", "The cut leaves half of one plane on each side, and a face that ends in a whole plane can have very different values.", "The cut breaks 23.9 Sr–O (2.55 to 2.90 Å) and 6.0 Ni–O (2.09 Å) bonds per nm², besides 6.0 Sr–O (3.20 Å) contacts, for the two new faces together.", "With a U, the d or f electrons at a face may have several states, and no other was sought.", "The slab is bare and stoichiometric. A learned potential (PET-OMat) chose its cut and starting positions, from which r²SCAN+U relaxed it, with its middle held. A reconstruction may have been missed.", "The remaining notes are on the crystal's structure and ground state.", "In our tests on oxides of divalent Mn or Ni, the gap in r²SCAN with a U was mostly too narrow, by up to 1.8 eV.", "With spin–orbit coupling a gap in r²SCAN+U is usually too narrow, so it needn't be nearer the real one than the gap without.", "r²SCAN+U can choose the wrong magnetic order, or give one to a crystal that really has none."], "values": {"surface_energy_J_per_m2": 1.16, "ionisation_energy_eV": 3.77, "electron_affinity_eV": 1.8, "ionisation_energy_hse06_eV": 4.43, "electron_affinity_hse06_eV": 1.17, "gap_at_face_eV": 1.59, "filled_surface_states_above_valence_top_eV": 0.39, "tensile_surface_stress_averaged_over_directions_N_per_m": 0.5, "outer_atoms_move_out_from_slab_middle_A": {"Sr": -0.32, "O": -0.03}, "moment_within_spheres_of_topmost_atoms_μB": {"Ni": 1.63}, "their_moment_within_spheres_in_the_crystal_μB": {"Ni": 1.69}}, "structure": {"cell": {"a": 5.776, "b": 5.791, "c": 9.968, "beta": 125.13}, "sites": [["Sr", "4e", 0.2412, 0.0319, 0.7482], ["Ni", "2a", 0, 0, 0], ["U", "2d", 0.5, 0, 0.5], ["O", "4e", 0.1795, 0.2144, 0.4638], ["O", "4e", 0.2472, 0.7165, 0.4616], ["O", "4e", 0.322, 0.0157, 0.2504]], "relaxed_in": "r²SCAN+U (U = 2.4 eV on Ni and 1 eV on uranium)", "starting_structure": "a calculated one from the Materials Project", "slab": {"atoms": 60, "thickness_A": 24.5, "surface_cell": {"a": 5.78, "b": 5.79, "gamma": 90.0}}}, "ground_state": {"method": "r²SCAN+U", "program": "dft", "energy_above_hull_meV_per_atom": 23, "magnetic_order": "antiferromagnetic"}, "notes_on_the_results": {"notes": ["The band edges in HSE06 rest on its gap for the crystal, of 3.26 eV. Spin–orbit coupling, which is left out, may narrow this gap, as it does those of UO₃'s forms by 0.4 to 1.0 eV (Wei et al., 2025). Without it, HSE06's gaps for four of those are 0.3 to 1.3 eV wider than the measured ones.", "The values leave out spin–orbit coupling, which takes the crystal's gap from 1.98 to 1.71 eV, and can move both band edges.", "Another cut of this face gives 1.11 J/m², as the mean of its two sides."]}, "run_times": {"this_property": ["The learned potential PET-OMat, first guess at the structure, which DFT may not use (20 atoms): 11 s on 4 vCPUs (AMD EPYC).", "The learned potential PET-OMat, screening and relaxations of candidate slabs, 4 runs (at most 96 atoms): from 93 s (1 face) to 6.6 min (14 faces) on 16 vCPUs (AMD EPYC), summing to 13 min.", "r²SCAN+U relaxation in a fixed cell, 8 runs (spin-polarised, cell with vacuum): from 5.4 min (40 atoms, 9 k-points, 6 steps) to 33 min (60 atoms, 6 k-points, 11 steps) on 16 vCPUs, summing to 1.9 h.", "r²SCAN+U single point, 16 runs (spin-polarised): from 30 s (20 atoms, 48 k-points) to 9.8 min (60 atoms, 16 k-points, cell with vacuum) on 16 vCPUs, summing to 60 min.", "r²SCAN+U single point with band energies, 5 runs (spin-polarised): from 11 s (20 atoms, 30 k-points, bands at 1 k-point) to 28 min (60 atoms, 12 k-points, bands at 29 k-points, cell with vacuum) on 16 vCPUs, summing to 91 min.", "HSE06 single point with band energies (20 atoms, 30 k-points, bands at 3 k-points, spin-polarised): 4.2 min on 16 vCPUs (AMD EPYC).", "HSE06 single point, 4 runs (40 atoms, spin-polarised, cell with vacuum): from 27 min (9 k-points) to 36 min (6 k-points) on 16 vCPUs, summing to 2.1 h.", "Together these used 108 vCPU-hours.", "These runs were for 4 cuts of its faces together."]}}